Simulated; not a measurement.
{"material": "amorphous Al₀.₆Si₀.₄N₁.₁₃ on GaN", "family": "amorphous insulators on GaN and silicon carbide", "design": {"channel": "GaN", "host": "Al", "guest": "Si", "share": 0.4, "nitrogen": 1}, "what": "one cell of amorphous Al₀.₆Si₀.₄N₁.₁₃", "formula": "Al40N76Si27", "method": "Quenched from the melt with the learned potential PET-MAD, which also gave the vibrations, and relaxed with its cell in r²SCAN (our DFT code). The gap with vibrations is from one snapshot, so its difference from the gap at rest is noisy. A gap is at Γ. It passes over one filled level for every 20 anions, and up to as many empty ones that are spread over fewer than ten atoms. The optical permittivity is from r²SCAN in VASP.", "check_against_measurements": {"summary": "Barriers for holes were compared with 18 photoemission values from three groups, mostly of simple oxides on GaN. A change of insulator within one group's values was 0.63 eV off, against 1.03 eV for predicting no change, but among the metal oxides alone it was hardly better than predicting no change. Barriers for electrons failed the same check (1.6 eV off, no better than no change), and oxynitrides, the interface's own dipole and the other properties are unchecked.", "properties": {"barrier for holes": {"bar": "missed, with an error in a change of 0.63 eV, where 0.5 was allowed and predicting no change gives 1.03", "least_change_taken_as_resolved": "0.65 eV"}}, "failed": {"barrier for electrons": "an error in a change of 1.63 eV, against a bar of 0.50 and 1.60 for predicting no change"}}, "known_limit": "Against 12 measured cases on GaN and SiC, ten of this method's conduction edges were within about 0.8 eV, as often high as low. MgO's was about 3 eV too low, and that of an oxide of Al and Ti 1.5 eV too high. So a change in the barrier for electrons between insulators was no better than predicting none.", "caveats": ["By our own rule, a cell is partly crystallised if its cations' strongest Bragg peak is over half a perfect crystal's. Glassy ones have 0.15 to 0.4 of it, and some lie between.", "The hybrid's gaps of these glasses can miss those of real films by about 2 eV either way. Silica's is 9.9 eV against a measured 8.9 (Afanas'ev and Stesmans, 2000), and MgO's barriers on GaN are 2.3 eV for holes and 0.1 for electrons, against a measured 1.2 and 2.8 (Supardan and colleagues, 2019)."], "quench_ps": 13.8, "partly_crystallised": false, "density_g_cm3": 2.847, "optical_permittivity_zz": 4.047, "gap_ev": {"r2scan": 2.921, "hse06": 3.73, "dielectric_dependent_pbe0": 4.444, "dielectric_dependent_pbe0_with_vibrations": 4.217}, "cations": {"Al": {"anions_around": 4.025, "median_bond_angstrom": 1.894}, "Si": {"anions_around": 3.926, "median_bond_angstrom": 1.733}}, "largest_force_left_ev_angstrom": 0.055, "structure_from_learned_potential": {"lattice_angstrom": [[11.942, 0.0, 0.0], [0.0, 11.942, 0.0], [0.0, 0.0, 11.942]], "sites_fractional": [["N", 0.5517, 0.2974, 0.4422], ["Si", 0.7845, 0.5289, 0.9651], ["N", 0.4979, 0.9243, 0.1671], ["N", 0.3543, 0.6723, 0.7084], ["N", 0.9262, 0.9353, 0.3694], ["N", 0.8264, 0.0463, 0.9863], ["N", 0.3506, 0.8971, 0.3652], ["Al", 0.1358, 0.3096, 0.4335], ["N", 0.56, 0.3126, 0.9502], ["N", 0.7807, 0.5567, 0.2479], ["N", 0.1002, 0.6936, 0.0307], ["Si", 0.8869, 0.3127, 0.0107], ["N", 0.4311, 0.1139, 0.9898], ["Si", 0.87, 0.1335, 0.8787], ["N", 0.1364, 0.2646, 0.5764], ["N", 0.2543, 0.5081, 0.1692], ["Si", 0.6771, 0.0478, 0.7467], ["N", 0.9986, 0.0641, 0.8571], ["Al", 0.0641, 0.5536, 0.7182], ["N", 0.9619, 0.2247, 0.079], ["N", 0.7424, 0.9194, 0.1694], ["Al", 0.9495, 0.9541, 0.9629], ["Al", 0.7694, 0.5892, 0.6734], ["N", 0.5924, 0.8602, 0.5587], ["N", 0.3997, 0.6871, 0.4532], ["Al", 0.4881, 0.0725, 0.1302], ["Si", 0.9043, 0.4157, 0.5348], ["Al", 0.1258, 0.1155, 0.5799], ["Al", 0.978, 0.7891, 0.336], ["Al", 0.8706, 0.6996, 0.5227], ["N", 0.1629, 0.048, 0.7119], ["Si", 0.6152, 0.8421, 0.1918], ["Al", 0.4778, 0.5773, 0.6906], ["Al", 0.788, 0.9875, 0.3105], ["N", 0.01, 0.8765, 0.6867], ["N", 0.9161, 0.749, 0.1945], ["N", 0.4325, 0.4825, 0.3216], ["N", 0.0006, 0.6884, 0.446], ["Al", 0.4031, 0.5624, 0.1815], ["N", 0.8812, 0.6121, 0.031], ["N", 0.7601, 0.7405, 0.4243], ["Al", 0.4663, 0.4298, 0.9493], ["Si", 0.5661, 0.658, 0.0295], ["Al", 0.2038, 0.939, 0.3166], ["Al", 0.9225, 0.2196, 0.2238], ["Si", 0.5665, 0.1743, 0.9577], ["Si", 0.7524, 0.0546, 0.1056], ["N", 0.5124, 0.4742, 0.8059], ["N", 0.8656, 0.3528, 0.273], ["N", 0.604, 0.1432, 0.8243], ["N", 0.8199, 0.0896, 0.748], ["Al", 0.2884, 0.7071, 0.5632], ["Al", 0.1861, 0.0128, 0.0816], ["N", 0.9695, 0.4133, 0.6727], ["Al", 0.9544, 0.016, 0.7088], ["Al", 0.2476, 0.3884, 0.0722], ["Al", 0.5364, 0.8597, 0.8636], ["N", 0.6208, 0.6406, 0.7067], ["Al", 0.0528, 0.8012, 0.1392], ["N", 0.2908, 0.901, 0.0318], ["N", 0.561, 0.7907, 0.322], ["Si", 0.3263, 0.809, 0.7525], ["Si", 0.5607, 0.4072, 0.349], ["Al", 0.8242, 0.366, 0.7559], ["N", 0.15, 0.0071, 0.4629], ["N", 0.8599, 0.2757, 0.8763], ["N", 0.2653, 0.8564, 0.6152], ["Si", 0.7635, 0.4207, 0.2026], ["N", 0.6531, 0.9741, 0.3905], ["N", 0.9977, 0.6458, 0.8143], ["N", 0.8179, 0.7374, 0.6643], ["N", 0.6724, 0.0853, 0.6028], ["Si", 0.1289, 0.1209, 0.8349], ["Si", 0.4578, 0.5535, 0.4549], ["Al", 0.2767, 0.5207, 0.6543], ["Al", 0.3287, 0.9553, 0.5091], ["N", 0.6027, 0.5194, 0.4351], ["N", 0.4939, 0.1374, 0.2704], ["Si", 0.6489, 0.8257, 0.4312], ["Al", 0.4028, 0.8208, 0.0922], ["N", 0.9601, 0.084, 0.5638], ["Si", 0.993, 0.4091, 0.2943], ["N", 0.3209, 0.3405, 0.9286], ["Si", 0.0918, 0.5801, 0.4611], ["Al", 0.1147, 0.5449, 0.0886], ["Si", 0.1485, 0.9007, 0.7046], ["Al", 0.2836, 0.4402, 0.3194], ["N", 0.6377, 0.3608, 0.237], ["N", 0.0671, 0.2777, 0.295], ["N", 0.7901, 0.1252, 0.2341], ["N", 0.7812, 0.5042, 0.8157], ["Si", 0.0945, 0.3341, 0.6902], ["Al", 0.6675, 0.3317, 0.5402], ["Al", 0.6376, 0.205, 0.2313], ["Si", 0.5898, 0.0047, 0.5233], ["N", 0.2814, 0.2526, 0.1236], ["N", 0.0216, 0.4431, 0.4418], ["N", 0.4519, 0.0551, 0.4872], ["Si", 0.8975, 0.6052, 0.1807], ["Al", 0.8154, 0.1561, 0.5921], ["Si", 0.187, 0.3751, 0.8749], ["N", 0.198, 0.8283, 0.8169], ["Al", 0.1744, 0.822, 0.9652], ["N", 0.1309, 0.8021, 0.2728], ["Al", 0.2197, 0.6707, 0.269], ["N", 0.0701, 0.92, 0.0458], ["N", 0.8237, 0.2969, 0.5223], ["Al", 0.5896, 0.3052, 0.7985], ["Si", 0.0062, 0.9958, 0.4632], ["N", 0.685, 0.3445, 0.6894], ["N", 0.1805, 0.4467, 0.7478], ["N", 0.1186, 0.2611, 0.8119], ["N", 0.4887, 0.7647, 0.9729], ["N", 0.6639, 0.6005, 0.9463], ["Si", 0.4194, 0.7708, 0.3398], ["N", 0.6566, 0.7314, 0.1155], ["Al", 0.7318, 0.5911, 0.3927], ["N", 0.0145, 0.5245, 0.2067], ["N", 0.2244, 0.1023, 0.9418], ["Si", 0.9757, 0.6844, 0.9474], ["Al", 0.6716, 0.7974, 0.6774], ["N", 0.4797, 0.5441, 0.0566], ["N", 0.1264, 0.4358, 0.9853], ["N", 0.3652, 0.714, 0.2152], ["Al", 0.926, 0.7746, 0.7648], ["Si", 0.634, 0.5481, 0.8203], ["Si", 0.3169, 0.2064, 0.9958], ["N", 0.6577, 0.9085, 0.786], ["N", 0.825, 0.5392, 0.5351], ["N", 0.8973, 0.8095, 0.9324], ["N", 0.282, 0.2864, 0.3701], ["N", 0.4063, 0.4979, 0.576], ["N", 0.409, 0.9128, 0.803], ["N", 0.6298, 0.1273, 0.0819], ["Al", 0.3445, 0.9935, 0.9167], ["N", 0.7934, 0.4127, 0.0538], ["Al", 0.8008, 0.784, 0.0823], ["Al", 0.4348, 0.2048, 0.404], ["Al", 0.2066, 0.2057, 0.2475], ["N", 0.1973, 0.0563, 0.2242], ["Al", 0.4867, 0.9891, 0.3293], ["N", 0.2028, 0.5637, 0.3755], ["N", 0.1559, 0.6006, 0.5921]]}, "structure_after_r2scan": {"lattice_angstrom": [[11.839, 0.107, 0.101], [0.107, 11.851, 0.009], [0.101, 0.009, 12.067]], "sites_fractional": [["N", 0.5537, 0.2939, 0.4413], ["Si", 0.7856, 0.5305, 0.964], ["N", 0.4964, 0.9249, 0.1712], ["N", 0.3523, 0.6697, 0.7085], ["N", 0.9254, 0.9382, 0.3706], ["N", 0.823, 0.0467, 0.9856], ["N", 0.3499, 0.8962, 0.3667], ["Al", 0.1352, 0.3102, 0.4326], ["N", 0.563, 0.3112, 0.9506], ["N", 0.7783, 0.5586, 0.2488], ["N", 0.1004, 0.6941, 0.0298], ["Si", 0.8865, 0.3106, 0.0105], ["N", 0.4312, 0.1099, 0.9902], ["Si", 0.8659, 0.1329, 0.8778], ["N", 0.1396, 0.2651, 0.5751], ["N", 0.2571, 0.5079, 0.1686], ["Si", 0.6756, 0.0454, 0.7456], ["N", 0.9972, 0.0639, 0.8561], ["Al", 0.0623, 0.5531, 0.7162], ["N", 0.9627, 0.2227, 0.0786], ["N", 0.7423, 0.9192, 0.1704], ["Al", 0.9487, 0.9545, 0.9619], ["Al", 0.773, 0.5903, 0.6747], ["N", 0.5895, 0.8591, 0.5578], ["N", 0.4019, 0.6855, 0.4548], ["Al", 0.4844, 0.0737, 0.1324], ["Si", 0.9054, 0.4152, 0.5342], ["Al", 0.1233, 0.1159, 0.5801], ["Al", 0.9774, 0.7901, 0.335], ["Al", 0.8717, 0.7009, 0.5229], ["N", 0.1613, 0.0487, 0.7106], ["Si", 0.6155, 0.8417, 0.1932], ["Al", 0.4796, 0.575, 0.691], ["Al", 0.7862, 0.9888, 0.3103], ["N", 0.0082, 0.8769, 0.6872], ["N", 0.9152, 0.7505, 0.195], ["N", 0.4364, 0.4836, 0.3232], ["N", 0.0026, 0.691, 0.4456], ["Al", 0.4066, 0.5617, 0.1825], ["N", 0.8802, 0.6143, 0.0321], ["N", 0.7612, 0.7401, 0.4257], ["Al", 0.4694, 0.4304, 0.9504], ["Si", 0.5671, 0.6596, 0.03], ["Al", 0.2037, 0.9376, 0.3149], ["Al", 0.9232, 0.22, 0.2225], ["Si", 0.5663, 0.1718, 0.9582], ["Si", 0.7515, 0.0546, 0.1063], ["N", 0.5152, 0.4739, 0.8075], ["N", 0.8656, 0.3545, 0.2714], ["N", 0.6016, 0.1407, 0.8249], ["N", 0.8175, 0.0905, 0.7486], ["Al", 0.2887, 0.7072, 0.564], ["Al", 0.1835, 0.0141, 0.0816], ["N", 0.97, 0.4132, 0.6714], ["Al", 0.9535, 0.0185, 0.7085], ["Al", 0.251, 0.3898, 0.0697], ["Al", 0.5379, 0.8572, 0.8637], ["N", 0.6209, 0.6409, 0.7068], ["Al", 0.0518, 0.8022, 0.1388], ["N", 0.2896, 0.9006, 0.0318], ["N", 0.5638, 0.7859, 0.3222], ["Si", 0.3258, 0.8084, 0.7522], ["Si", 0.5627, 0.4031, 0.3486], ["Al", 0.8252, 0.3648, 0.7558], ["N", 0.1497, 0.006, 0.4626], ["N", 0.8605, 0.2763, 0.8771], ["N", 0.2652, 0.8566, 0.6165], ["Si", 0.7629, 0.4227, 0.2017], ["N", 0.6493, 0.974, 0.3905], ["N", 0.997, 0.6453, 0.8148], ["N", 0.8195, 0.7378, 0.6638], ["N", 0.6715, 0.0799, 0.6036], ["Si", 0.128, 0.1206, 0.8341], ["Si", 0.4594, 0.5502, 0.4574], ["Al", 0.278, 0.5224, 0.6567], ["Al", 0.3225, 0.9572, 0.5076], ["N", 0.608, 0.5094, 0.4408], ["N", 0.4916, 0.1388, 0.2709], ["Si", 0.6474, 0.8253, 0.4307], ["Al", 0.4025, 0.8225, 0.0956], ["N", 0.9583, 0.0864, 0.5649], ["Si", 0.993, 0.4091, 0.2945], ["N", 0.322, 0.3394, 0.9272], ["Si", 0.0939, 0.5806, 0.4612], ["Al", 0.115, 0.5459, 0.0898], ["Si", 0.1466, 0.9007, 0.7056], ["Al", 0.2861, 0.4396, 0.3177], ["N", 0.6372, 0.3606, 0.2338], ["N", 0.0676, 0.2761, 0.2951], ["N", 0.7889, 0.1263, 0.2317], ["N", 0.7827, 0.5042, 0.8146], ["Si", 0.0979, 0.3343, 0.6895], ["Al", 0.6656, 0.345, 0.5377], ["Al", 0.6351, 0.2042, 0.2299], ["Si", 0.5861, 0.0047, 0.524], ["N", 0.2811, 0.2521, 0.1211], ["N", 0.0232, 0.443, 0.4409], ["N", 0.4471, 0.0561, 0.4876], ["Si", 0.8961, 0.6064, 0.1817], ["Al", 0.8082, 0.1616, 0.5947], ["Si", 0.1872, 0.3755, 0.8747], ["N", 0.1964, 0.8297, 0.818], ["Al", 0.1749, 0.8224, 0.9654], ["N", 0.1303, 0.8025, 0.2701], ["Al", 0.2197, 0.6692, 0.2672], ["N", 0.0678, 0.9222, 0.0462], ["N", 0.8237, 0.2995, 0.5189], ["Al", 0.5911, 0.3044, 0.7996], ["Si", 0.0046, 0.9982, 0.4637], ["N", 0.688, 0.3368, 0.688], ["N", 0.1814, 0.447, 0.7482], ["N", 0.1199, 0.2621, 0.811], ["N", 0.4883, 0.7669, 0.975], ["N", 0.6652, 0.6052, 0.9432], ["Si", 0.4207, 0.7688, 0.341], ["N", 0.6568, 0.7313, 0.1149], ["Al", 0.7344, 0.5895, 0.3959], ["N", 0.0148, 0.5253, 0.2078], ["N", 0.2231, 0.1019, 0.9403], ["Si", 0.9771, 0.6843, 0.9472], ["Al", 0.6704, 0.7971, 0.6743], ["N", 0.4831, 0.5439, 0.057], ["N", 0.1283, 0.4386, 0.9856], ["N", 0.3672, 0.7137, 0.2174], ["Al", 0.9232, 0.776, 0.7664], ["Si", 0.6351, 0.55, 0.8206], ["Si", 0.3162, 0.2048, 0.994], ["N", 0.6591, 0.9053, 0.7847], ["N", 0.8266, 0.5412, 0.5356], ["N", 0.8966, 0.8104, 0.9325], ["N", 0.2831, 0.2863, 0.3685], ["N", 0.4089, 0.4952, 0.5784], ["N", 0.4099, 0.9102, 0.8022], ["N", 0.6269, 0.1268, 0.0832], ["Al", 0.3449, 0.9913, 0.9168], ["N", 0.7941, 0.4149, 0.0538], ["Al", 0.8017, 0.783, 0.0808], ["Al", 0.4339, 0.2055, 0.4054], ["Al", 0.2091, 0.2057, 0.2467], ["N", 0.1989, 0.0555, 0.2229], ["Al", 0.4846, 0.9908, 0.3308], ["N", 0.2048, 0.563, 0.3745], ["N", 0.1558, 0.6003, 0.5912]]}, "run_times": ["r²SCAN and HSE06 on the channel's crystal in our DFT code (4 atoms): 11 s on 16 vCPUs (Intel Xeon).", "melt, quench and vibrations of the glass with PET-MAD, 6 runs (143 atoms): 4,135 to 4,321 s each on 4 vCPUs (AMD EPYC).", "r²SCAN relaxation of the glass in our DFT code, 6 runs (143 atoms): 68 to 460 s each on 16 vCPUs (AMD EPYC).", "levels of the glass in our DFT code, once with HSE06 and twice with dielectric-dependent PBE0, 6 runs (143 atoms): 167 to 442 s each on 16 vCPUs (AMD EPYC, Intel Xeon).", "melt and quench of the insulator on the channel with PET-MAD, 10 runs (319 atoms): 769 to 3,129 s each on 16 vCPUs (AMD EPYC, Intel Xeon).", "r²SCAN relaxation of the stack in our DFT code, 10 runs (409 atoms): 404 to 847 s each on 16 vCPUs (AMD EPYC, Intel Xeon)."]}